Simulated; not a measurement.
{"formula": "NiMn2Te2", "space_group": "Ibam", "property": "effective masses", "method": {"name": "r²SCAN+rVV10 without spin–orbit coupling or phonons, as the bare bands' conductivity masses, averaged over each edge's carriers at 300 K", "program": "The DFT code and BoltzTraP2 26.3.1", "known_error": "We have no test on magnets, whose masses depend strongly on the functional."}, "notes": ["A carrier's mass is the harmonic mean over directions.", "The distance to the next band is the least at one k-point, among the states within 0.1 eV of the edge.", "Spin–orbit coupling on its heavy atoms can change the masses markedly.", "The moments are held in their order, which a real crystal may have lost at 300 K. Another order, even of nearly the same energy, can halve or double a heavy mass.", "Coordinates of k are in the reciprocal axes of the conventional cell.", "The remaining notes are on the crystal's structure and ground state.", "Without a U, the gap in r²SCAN+rVV10 of a compound with moments on an open d shell can be several times too narrow.", "r²SCAN+rVV10 can choose the wrong magnetic order, or give one to a crystal that really has none."], "caution": "Some of these results are doubtful; see the notes after them.", "values": {"electron_mass_mₑ": 1.8, "electron_masses_by_direction_mₑ": {"along c": 0.91, "along b": 1.9, "along a": 12}, "electron_density_of_states_mass_mₑ": 5.1, "effective_density_of_conduction_states_at_300_K_per_cm3": 2.9e+20, "conduction_bottom_at": "Γ", "distance_to_the_next_conduction_band_of_its_spin_eV": 0.01, "hole_mass_mₑ": 0.51, "hole_masses_by_direction_mₑ": {"along c": 0.39, "along a": 0.4, "along b": 1.2}, "hole_density_of_states_mass_mₑ": 0.8, "effective_density_of_valence_states_at_300_K_per_cm3": 1.8e+19, "valence_top_at": "Γ", "distance_to_the_next_valence_band_of_its_spin_eV": 0.0}, "structure": {"cell": {"a": 6.099, "b": 11.679, "c": 5.616}, "sites": [["Ni", "4a", 0, 0, 0.25], ["Mn", "8j", 0.1913, 0.3913, 0], ["Te", "8j", 0.2417, 0.1388, 0]], "relaxed_in": "r²SCAN+rVV10", "starting_structure": "a calculated one from the Alexandria database"}, "ground_state": {"method": "r²SCAN+rVV10", "program": "dft", "energy_above_hull_meV_per_atom": 94, "magnetic_order": "antiferromagnetic"}, "notes_on_the_results": {"notes": ["HSE06 puts the conduction bottom at zone-boundary point k = (0, 1, 0), so the electrons' masses may differ from these.", "The gap of these bands, 0.40 eV, is well under HSE06's, 0.72, but HSE06 can overstate the gaps of such compounds, so either may be the nearer.", "The real crystal may be a metal, without these band edges.", "The remaining notes are on the crystal's structure and ground state.", "The crystal's relaxation moved far from the starting structure.", "The crystal's strongest bonds, judged by their lengths, formed layers before its relaxation, and now form a three-dimensional network."]}, "run_times": {"this_property": ["r²SCAN+rVV10 single point with band energies, 6 runs (10 atoms, 240 k-points, spin-polarised): from 14 s (bands at 54 k-points) to 86 s (bands at 258 k-points) on 16 vCPUs, summing to 5.4 min.", "BoltzTraP2, band interpolation and Boltzmann transport (10 atoms, 12 bands, 821 irreducible k-points): 30 s on 4 vCPUs (AMD EPYC).", "Together these used 88 vCPU-minutes."]}}